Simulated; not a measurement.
{"formula": "K6Ge2O7", "space_group": "P2_1/c", "property": "effective masses", "method": {"name": "r²SCAN without spin–orbit coupling or phonons, as the bare bands' conductivity masses, averaged over each edge's carriers at 300 K", "program": "The DFT code and BoltzTraP2 26.3.1", "known_error": "We have no test on bands as narrow as its holes', whose masses depend strongly on the functional, and whose real carriers often hop as small polarons, while in our tests the electrons' masses of 12 semiconductors were 8% off HSE06's."}, "notes": ["A carrier's mass is the harmonic mean over directions.", "The distance to the next band is the least at one k-point, among the states within 0.1 eV of the edge.", "Values are capped at 50 mₑ. A heavier mass is only rough, and the interpolation's noise can make it far too light.", "The remaining notes are on the crystal's structure and ground state.", "The gap in r²SCAN is typically 20 to 30% too narrow, by our tests."], "values": {"electron_mass_mₑ": 0.46, "electron_masses_by_direction_mₑ": {"at 19° from [101]": 0.45, "across that direction": 0.47}, "electron_density_of_states_mass_mₑ": 0.46, "effective_density_of_conduction_states_at_300_K_per_cm3": 7.7e+18, "conduction_bottom_at": "Γ", "distance_to_the_next_conduction_band_eV": 1.68, "hole_mass_mₑ": 18, "hole_masses_by_direction_mₑ": {"along b": 14, "at 2° from c": 14, "at 2° from the normal to the bc plane": "over 50"}, "hole_density_of_states_mass_mₑ": 17, "effective_density_of_valence_states_at_300_K_per_cm3": 1.7e+21, "valence_top_at": "Γ", "distance_to_the_next_valence_band_eV": 0.0}, "structure": {"cell": {"a": 6.528, "b": 9.082, "c": 11.119, "beta": 124.14}, "sites": [["K", "4e", 0.0964, 0.2107, 0.2201], ["K", "4e", 0.2932, 0.5266, 0.0442], ["K", "4e", 0.4539, 0.1494, 0.0761], ["Ge", "4e", 0.1852, 0.6426, 0.6315], ["O", "2a", 0, 0, 0], ["O", "4e", 0.0098, 0.2037, 0.4353], ["O", "4e", 0.2511, 0.5872, 0.8], ["O", "4e", 0.4508, 0.6632, 0.6301]], "relaxed_in": "r²SCAN", "starting_structure": "a calculated one from the Materials Project"}, "ground_state": {"method": "r²SCAN", "program": "dft", "energy_above_hull_meV_per_atom": 0, "magnetic_order": "none"}, "notes_on_the_results": {"notes": ["Holes, whose edge lies at Γ: 13.5 mₑ along b, 13.6 at 2° from c and 67 at 2° from the normal to the bc plane, with a harmonic mean of 18.5. Their density-of-states mass, with all bands and valleys, is 16.6 mₑ. At the edge's own wavevector, the next band lies 0.06 eV lower. Among the states within 0.1 eV of the edge, that vertical distance falls to zero.", "The remaining notes are on the crystal's structure and ground state.", "The crystal's relaxation began in space group Pc with 30 atoms in the primitive cell, and ended within 0.03 Å of the higher symmetry of space group P2_1/c."]}, "run_times": {"this_property": ["r²SCAN single point with band energies, 5 runs (30 atoms, 16 k-points): from 39 s (bands at 38 k-points) to 1.8 min (bands at 320 k-points) on 16 vCPUs (AMD EPYC), summing to 6.4 min.", "r²SCAN single point with band energies (30 atoms, 16 k-points, bands at 1 k-point): 26 s on 4 vCPUs (AMD EPYC).", "BoltzTraP2, band interpolation and Boltzmann transport (30 atoms, 15 bands, 335 irreducible k-points): 5 s on 4 vCPUs (AMD EPYC).", "Together these used 1.7 vCPU-hours."]}}